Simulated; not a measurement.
{"formula": "SrIrO4", "space_group": "C2/c", "property": "barrier to an ion's migration", "of": {"ion": "Sr", "charge": 2, "mechanism": "vacancy", "path": "the easiest"}, "method": {"name": "HSE06 in a supercell, on paths from nudged elastic bands in the learned potential PET-OMat", "program": "The DFT code, with UPET 0.3.1 and ASE 3.30 for the paths", "known_error": "In our tests on 21 barriers of charged defects in insulators, nearly all of them vacancies, HSE06 missed the measured one by 0.16 eV on average and was too low in 17, where r²SCAN missed by 0.13 eV; none of those tests was on a magnet."}, "notes": ["The barrier is the least energy, above the lowest form of one isolated vacancy, at which the hops that were found join into an endless path. The energy to make the vacancy, its binding to other defects, and zero-point motion are left out.", "The supercell has 72 atoms and repeats every 10.5 Å, with the crystal's lattice held. The vacancy is made by removing Sr²⁺, against a uniform background charge, so no polaron goes with it. The lattice is r²SCAN's, and HSE06's own could give another barrier. The potential has no notion of charge, so its own energies may be those of another charge.", "The potential's own figures and the size corrections come from structures that the learned potential PET-OMat relaxed and DFT didn't. The potential was trained on PBE, and has no notion of charge.", "Each energy has its own size correction, for the strain between the defect and its periodic copies, which the potential finds in a cell of 288 atoms. By a sum over point charges, the charge's interaction with its copies makes the barrier too high by about 0.9 eV divided by the static permittivity, which wasn't calculated.", "HSE06 samples the supercell's whole zone with a mesh of 4 k-points.", "The search follows a limited number of forms and hops, and can miss a lower path.", "Fixed settings of the search for hops, unless a run says otherwise: BFGS relaxes the defect's forms to 0.015 eV/Å or for 150 steps, whichever comes first. Each hop is first relaxed halfway along, in up to 5 of the roomiest ways past the atoms in between. Only hops that may bear on a barrier, and a few more, get a band, by one of those ways. Another way gets one only if its middle lies below that band's top, so a lower way can be missed. A band starts with 5 to 9 images between its ends, and has springs of 1 eV/Å² and the improved tangent. FIRE moves it to 0.3 eV/Å or for 25 steps, and then, with its top image climbing and looser limits for the others, to 0.04 eV/Å or for 80 steps. A band that passes a resting place is split there. A top image that hasn't settled is then moved on its own, by BFGS. A hop is given up if its ends relax to other places, if over 0.12 eV/Å is left on its top image, or if an atom jumps over 2.2 Å between images. In a larger cell BFGS relaxes each form and saddle to 0.01 eV/Å or for 110 steps, with a saddle kept from moving along its unstable mode, or along its band if none is found. It counts as lost there if its fastest atom's distance to one of its 4 nearest neighbours changes by over 0.3 Å. Any band still running 120 minutes into the search is stopped, and so is any relaxation at 180 minutes.", "Fixed settings of the denser bands in PET-OMat: up to 12 hops that still have no saddle, and may decide the easiest path or the barrier that was asked for, get such bands from two starts, and keep the lower. Those have 7 to 35 images between their ends, whatever number the run has set, and springs of 5 eV/Å². FIRE moves them whole for up to 250 steps, and only then do their top images climb, by BFGS. They are given up 220 minutes into the search, and in this potential the search's other two limits on time are 180 minutes longer than usual.", "Fixed settings of DFT's correction of a hop: it takes up to 10 quasi-Newton steps, which start from the potential's force constants and move no atom over 0.2 Å. They end once the next is predicted to change the energy by under 0.02 eV, or 0.06 after the last that is allowed, and that change is added. A saddle whose first forces reach 0.15 eV/Å (rms) is also tested by a step off it, if any step is left. HSE06 takes its own such steps after the semilocal functional's, from that one's geometry and force constants wherever it has settled the cell.", "The values leave out spin–orbit coupling.", "The remaining notes are on the crystal's structure and ground state.", "The magnetic orders were compared without spin–orbit coupling, which is strong on Ir, and can change which is lowest.", "r²SCAN can choose the wrong magnetic order, or give one to a crystal that really has none."], "caution": "Some of these results are doubtful; see the notes after them.", "values": {"barrier_eV": 0.65, "path_crosses_the_crystal": "along [101]", "hops_calculated_in_DFT": [{"between": "two Sr sites", "length_Å": 4.28, "saddle_above_the_lowest_form_eV": 0.65}], "neighbours_of_the_moving_ion": {"at_the_limiting_saddle": "5 O at 2.41 to 2.67 Å, 2 more O at 2.87 to 3.11 Å and 2 Ir at 3.12 to 3.46 Å", "nearest_other_atom_there": "O at 3.39 Å", "nearest_O_there_had_they_not_moved": "1.85 to 2.70 Å", "nearest_O_when_it_is_on_its_lattice_site": "6 at 2.47 to 2.58 Å"}, "size_correction_in_the_barrier_eV": -0.08, "by_the_learned_potential_alone": {"barrier_eV": 0.87, "energies_along_the_limiting_hop_without_size_correction_eV": [0.0, 0.2, 0.51, 0.82, 0.95, 0.83, 0.57, 0.28, 0.11], "limiting_hop_bows_by_Å": 0.4}}, "structure": {"cell": {"a": 5.438, "b": 13.1, "c": 5.071, "beta": 91.57}, "sites": [["Sr", "4e", 0, 0.1659, 0.25], ["Ir", "4e", 0, 0.4326, 0.25], ["O", "8f", 0.1864, 0.4551, 0.5762], ["O", "8f", 0.2239, 0.3346, 0.1533]], "relaxed_in": "r²SCAN", "starting_structure": "a calculated one from the Alexandria database"}, "ground_state": {"method": "r²SCAN", "program": "dft", "energy_above_hull_meV_per_atom": 22, "magnetic_order": "antiferromagnetic"}, "notes_on_the_results": {"notes": ["In PET-OMat the perfect supercell is slightly unstable: relaxed from small random shifts, its atoms end up to 0.54 Å from their sites, and its energy falls by 4.8 meV per atom, or 0.34 eV in all. The hops are those of the distorted supercell, with one of each kind standing for the rest, though sites that should be alike differ by 0.11 eV.", "For comparison, r²SCAN by the DFT code puts the limiting saddle 0.63 eV above the same form of the vacancy, with the same correction for the cell's size, where HSE06 has 0.65.", "The supercell's net moment is 0.0 μB with the vacancy at rest, and 0.0 at the saddle. Each was started from one pattern of spins, and other states of the spins or orbitals, which weren't searched, could shift the barrier.", "On the vacancy as r²SCAN had relaxed it, HSE06 found forces of 0.45 eV/Å (rms), and took 4 steps, which moved atoms by up to 0.28 Å. On the saddle as r²SCAN had relaxed it, HSE06 found forces of 0.46 eV/Å (rms), and took 3 steps, which moved atoms by up to 0.17 Å.", "Of 5 candidate hops, the potential has a finished band for each. With no correction for the cell's size, it has the limiting hop's top at 0.95 eV. The lowest hops that this calculation left to the potential are one of 5.44 Å along a, with its top at 1.22 eV; one of 5.03 Å in the bc plane, at 1.63 eV; one of 4.37 Å, at 1.75 eV.", "HSE06's barrier was sought only for the easiest path. In the semilocal functional, the easiest path takes 0.71 eV, and joining hops into one network in all three directions takes 1.14 eV, by a calculation that rests partly on structures which only the potential relaxed.", "To the potential this lattice is squeezed, with a mean pressure of 2.0 GPa, which can shift its own values. PET-OMat takes no spins as input, and learned mostly from parallel ones.", "In the supercell the potential has 0.95 eV for the saddle that limits its own easiest path, and on the same structures, with no atom moved, a second potential, MACE-MPA-0, has 0.74 eV.", "The remaining notes are on the crystal's structure and ground state.", "Another structure of this formula, one built by analogy with a form of SrUO₄, in space group Pbcm, lies 9 meV per atom below the crystal.", "Without a U, the gap in r²SCAN of a compound with moments on an open d shell can be several times too narrow."]}, "run_times": {"this_property": ["PBEsol+U single point (12 atoms, 20 k-points, spin-polarised): 8 s on 4 vCPUs (Intel Xeon 6975P-C).", "HSE06 single point, 2 runs (12 atoms, 48 k-points, spin-polarised): 29 to 45 s each on 16 vCPUs.", "HSE06 single point, 10 runs (71 atoms, 4 k-points, spin-polarised, charged cell): 98 s to 2.0 min each on 32 vCPUs (AMD EPYC), summing to 18 min.", "r²SCAN single point (12 atoms, 48 k-points, spin-polarised): 16 s on 4 vCPUs (Intel Xeon 6975P-C).", "r²SCAN single point, 9 runs (71 atoms, 4 k-points, spin-polarised, charged cell): 20 to 27 s each on 16 vCPUs (AMD EPYC), summing to 3.3 min.", "The learned potential PET-OMat, relaxations and nudged elastic bands for a vacancy's hops, then single points of the smaller cell in MACE-MPA-0 (71 atoms, at least 5 paths, minima and saddles relaxed again with 287 atoms): 24 min on 16 vCPUs (AMD EPYC).", "The learned potential PET-OMat, finite-difference Hessian to precondition DFT's steps, 2 runs (71 atoms): 57 to 78 s each on 4 vCPUs (AMD EPYC).", "Together these used 18 vCPU-hours."]}}